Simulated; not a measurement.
{"formula": "K2NaMnF6", "space_group": "I4/mmm", "property": "electric field gradients and quadrupole couplings", "method": {"name": "r²SCAN+U (U = 1.7 eV on Mn)", "program": "dft", "known_error": "In our tests on 74 crystals, none a known magnet or with a U, 83 quadrupole couplings lay typically 10% from the measured ones, but small ones can be far off, and in four salts with nearly degenerate d orbitals Fe's Mössbauer splittings were mostly 1.6 to 3 times too large."}, "notes": ["The gradients are for atoms at rest. Vzz is the tensor's principal value of largest size. A coupling is the size of eQVzz/h, for the isotope's tabulated quadrupole moment Q (Stone, IAEA, INDC(NDS)-0833, 2021). A site's number counts its element's sites in the structure's order.", "The gradients are those of the magnetic state, whose order, uneven filling of the orbitals or slight distortion can give a site a gradient or an asymmetry that the structure's symmetry forbids. Where it makes a site's atoms differ, the largest is given. An NQR line leaves out the hyperfine field of that order, which would split it.", "The remaining notes are on the crystal's structure and ground state.", "In our tests on five chlorides and bromides, the gap in r²SCAN with a U was up to 1.5 eV too narrow. We have tested no fluoride, whose gap may be several eV too narrow.", "r²SCAN+U can choose the wrong magnetic order, or give one to a crystal that really has none."], "caution": "The crystal's structure or ground state is in some doubt; see the notes after the results.", "values": {"sites": {"K": {"Vzz_1e21_V_per_m2": 0.69, "asymmetry": 0.0, "isotope": "39K", "quadrupole_coupling_size_MHz": 1.0, "highest_NQR_line_MHz": 0.501}, "Na": {"Vzz_1e21_V_per_m2": -0.61, "asymmetry": 0.0, "Vzz_axis": "along c (towards a neighbouring F)", "isotope": "23Na", "quadrupole_coupling_size_MHz": 1.54, "highest_NQR_line_MHz": 0.771}, "Mn": {"Vzz_1e21_V_per_m2": -9.13, "asymmetry": 0.0, "isotope": "55Mn", "quadrupole_coupling_size_MHz": 72.8, "highest_NQR_line_MHz": 21.8}, "F1": {"Vzz_1e21_V_per_m2": 3.47, "asymmetry": 0.0}, "F2": {"Vzz_1e21_V_per_m2": 8.97, "asymmetry": 0.04}}}, "structure": {"cell": {"a": 5.76, "c": 8.576}, "sites": [["K", "4d", 0, 0.5, 0.25], ["Na", "2a", 0, 0, 0], ["Mn", "2b", 0, 0, 0.5], ["F", "4e", 0, 0, 0.2573], ["F", "8h", 0.2712, 0.2712, 0]], "relaxed_in": "r²SCAN+U (U = 1.7 eV on Mn)", "starting_structure": "a calculated one from the Materials Project"}, "ground_state": {"method": "r²SCAN+U", "program": "dft", "energy_above_hull_meV_per_atom": 0, "magnetic_order": "ferromagnetic", "kind_of_order_is_decided_in_this_method": false}, "notes_on_the_results": {"notes": ["The remaining notes are on the crystal's structure and ground state.", "The magnetic order is undecided, since the lowest states are too close to rank with confidence.", "The gap depends on the order: in r²SCAN+U and on the same k-points, another state, with opposed spins and no net moment, has a gap that is 0.17 eV wider.", "The electrons with a U may settle in several states, and this is the lowest that a search found in this cell."]}, "run_times": {"this_property": ["r²SCAN+U single point with electric field gradients (10 atoms, 432 k-points, spin-polarised): 26 s on 4 vCPUs (AMD EPYC)."]}}